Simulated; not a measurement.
{"formula": "RbBeCl3", "space_group": "Cmc2_1", "property": "Bader charges", "method": {"name": "r²SCAN+rVV10, with Bader's analysis of the density", "program": "our DFT code", "known_error": "In our tests on over 100 crystals, our DFT code's and VASP's mean charges of an element differed by 0.01 e in the median, and by about 0.3 e at most, in perchlorates, where our DFT code's match a calculation with all the electrons."}, "notes": ["A Bader charge is not an oxidation state: in a salt it's usually smaller, and in an alloy it also counts how the atoms share the space.", "Our own script averages the atoms' charges, and gives any maximum of the density on a bond between two like atoms of a non-metal or metalloid to those atoms.", "The remaining notes are on the crystal's structure and ground state.", "The gap of a halide in r²SCAN+rVV10 is typically 25 to 35% too narrow, by our tests."], "caution": "The crystal's structure or ground state is in some doubt; see the notes after the results.", "structure": {"cell": {"a": 6.861, "b": 12.786, "c": 5.731}, "sites": [["Rb", "4a", 0, 0.1321, 0], ["Be", "4a", 0, 0.4259, 0.0963], ["Cl", "4a", 0, 0.4238, 0.4668], ["Cl", "8b", 0.2471, 0.3573, 0.0033]], "relaxed_in": "r²SCAN+rVV10", "starting_structure": "a calculated one from the Alexandria database"}, "values": {"mean_charges_e": {"Rb": 0.88, "Be": 1.72, "Cl": -0.87}, "mean_basin_volumes_Å3": {"Rb": 28.1, "Be": 1.8, "Cl": 31.9}}, "ground_state": {"method": "r²SCAN+rVV10", "program": "our DFT code", "energy_above_hull_meV_per_atom": 11, "magnetic_order": "none"}, "notes_on_the_results": {"notes": ["The remaining notes are on the crystal's structure and ground state.", "The crystal lies 11 meV per atom above another structure of this formula, one from OQMD in space group C2/m."]}, "run_times": {"this_property": ["Our DFT code, r²SCAN+rVV10 single point with Bader charges (10 atoms, 160 k-points): 41 s on 4 vCPUs (Intel Xeon)."]}}